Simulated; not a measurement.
{"formula": "BaMgAuZn2", "space_group": "Imm2", "property": "electric field gradients and quadrupole couplings", "method": {"name": "r²SCAN", "program": "dft", "known_error": "These runs use's own PAW data, which differ from the ground state's."}, "notes": ["The gradients are for atoms at rest. Vzz is the tensor's principal value of largest size. A coupling is the size of eQVzz/h, for the isotope's tabulated quadrupole moment Q (Stone, IAEA, INDC(NDS)-0833, 2021). A site's number counts its element's sites in the structure's order.", "Spin–orbit coupling is left out, which can move the gradients at and beside Au. In our tests it moved some heavy elements' by next to nothing, and Bi's in Bi₂Se₃ by over half."], "caution": "Some of these results are doubtful; see the notes after them.", "structure": {"cell": {"a": 4.319, "b": 4.537, "c": 12.071}, "sites": [["Ba", "2a", 0, 0, 0], ["Mg", "2b", 0, 0.5, 0.2474], ["Au", "2a", 0, 0, 0.6113], ["Zn", "2a", 0, 0, 0.3791], ["Zn", "2b", 0, 0.5, 0.7505]], "relaxed_in": "r²SCAN", "starting_structure": "a calculated one from the Alexandria database"}, "values": {"sites": {"Ba": {"Vzz_1e21_V_per_m2": -2.46, "asymmetry": 0.78, "isotope": "137Ba", "quadrupole_coupling_size_MHz": 14.0, "highest_NQR_line_MHz": 7.68}, "Mg": {"Vzz_1e21_V_per_m2": -0.18, "asymmetry": 0.85, "isotope": "25Mg", "quadrupole_coupling_size_MHz": 0.888, "highest_NQR_line_MHz": 0.24}, "Au": {"Vzz_1e21_V_per_m2": -16.8, "asymmetry": 0.86, "Vzz_axis": "along c (towards a neighbouring Zn)", "isotope": "197Au", "quadrupole_coupling_size_MHz": 222, "highest_NQR_line_MHz": 124}, "Zn1": {"Vzz_1e21_V_per_m2": -2.14, "asymmetry": 0.3, "isotope": "67Zn", "quadrupole_coupling_size_MHz": 6.32, "highest_NQR_line_MHz": 1.86}, "Zn2": {"Vzz_1e21_V_per_m2": -0.53, "asymmetry": 0.21, "isotope": "67Zn", "quadrupole_coupling_size_MHz": 1.56, "highest_NQR_line_MHz": 0.466}}}, "ground_state": {"method": "r²SCAN", "program": "dft", "energy_above_hull_meV_per_atom": 75, "magnetic_order": "none"}, "notes_on_the_results": {"notes": ["By Löwdin's projections in the DFT code, Au's d orbitals hold 9.77 electrons, and dxy + dx²−y² − (dxz + dyz)/2 − dz² is −0.01, with z along the axis of Vzz. These counts move charge from anions to cations, so they compare only between sites with like neighbours, and to about 0.03 electron. A positive imbalance makes Vzz more positive, but uneven p orbitals, which aren't counted, often outweigh it.", "The gradient at Au is less sure than the known error says. Those of linear gold(I) were 11 to 38% too small, and those of square-planar gold(III) up to 1.9 mm/s off, most of all where the measured one is near zero.", "At Ba, Mg, Zn1 and Zn2, a coarser mesh of k-points may change the gradient by up to a quarter, or by 0.04 × 10²¹ V/m² where it is small.", "Where the asymmetry is near 1, Vzz's sign and axis say little."]}, "run_times": {"this_property": ["r²SCAN single point with electric field gradients (5 atoms, 3,600 k-points): 57 s on 4 vCPUs (Intel Xeon).", "r²SCAN single point with electric field gradients on a coarser k-mesh as a check (5 atoms, 1,600 k-points): 1.8 min on 4 vCPUs (Intel Xeon).", "r²SCAN single point (5 atoms, 864 k-points): 29 s on 4 vCPUs (AMD EPYC).", "Together these used 13 vCPU-minutes."]}}